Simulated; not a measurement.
{"formula": "Ba4AgAuO6", "space_group": "Cmcm", "property": "Seebeck coefficient against doping and temperature", "of": {"carriers": "electrons"}, "method": {"name": "Boltzmann equation at a constant relaxation time, on r²SCAN's bands with spin–orbit coupling", "program": "The DFT code and BoltzTraP2 26.3.1", "known_error": "In our only tests with gaps over 1 eV in r²SCAN, on three oxides and TiCoSb, whose gaps reach 2.2 eV, it fell short of all 14 measured coefficients, typically by a third. Our checks add no k-points between the lines that a note describes, so a value can occasionally be off by several times what they show, above all where many bands cross near an edge, as in a supercell."}, "notes": ["Each mass is that of one parabolic band with as many electrons and the same conductivity or Seebeck coefficient.", "The values without an axis are for grains of all orientations side by side.", "While one sign of carrier conducts, the coefficient depends on how the relaxation time changes with energy, and not on its length. The second set of values has scattering in proportion to the density of states, which in doped crystals missed measurements by more, nearly always falling short, and sometimes had the wrong sign.", "The highest power factor is sought among the dopings of 10¹⁷ to 10²¹ per cm³ that give the coefficient the carriers' own sign, and leave the Fermi level within 0.5 eV of the gap.", "Doping only moves the Fermi level in the static crystal's bands, which is crude at 10²¹ per cm³. Phonon drag and polarons are left out, and whether the crystal can be so doped or so heated isn't calculated.", "The remaining notes are on the crystal's structure and ground state.", "r²SCAN puts Cu's and Ag's filled d levels too high, so such a compound's gap is typically 0.8 to 1.5 eV too narrow, and can close."], "structure": {"cell": {"a": 13.258, "b": 5.807, "c": 11.431}, "sites": [["Ag", "4c", 0, 0.4052, 0.25], ["Ba", "8e", 0.3536, 0, 0], ["Ba", "8g", 0.1457, 0.9338, 0.25], ["Au", "4a", 0, 0, 0], ["O", "8e", 0.1538, 0, 0], ["O", "8f", 0, 0.27, 0.6089], ["O", "8g", 0.1598, 0.4022, 0.25]], "relaxed_in": "r²SCAN", "starting_structure": "a measured one from the Crystallography Open Database"}, "values": {"net_doping_per_cm3": [1e+18, 1e+19, 1e+20, 1e+21], "seebeck_coefficient_microvolt_per_K": {"300 K": [-629, -432, -242, -92], "600 K": [-718, -519, -322, -132], "900 K": [-750, -551, -353, -153]}, "seebeck_coefficient_with_scattering_by_density_of_states_microvolt_per_K": {"300 K": [-554, -357, -169, -29], "600 K": [-658, -460, -264, -87], "900 K": [-720, -522, -325, -141]}, "seebeck_coefficient_by_axis_microvolt_per_K": {"a": {"300 K": [-625, -428, -235, -67], "600 K": [-702, -503, -306, -112], "900 K": [-736, -537, -339, -139]}, "b": {"300 K": [-637, -440, -249, -93], "600 K": [-720, -521, -324, -131], "900 K": [-751, -552, -354, -154]}, "c": {"300 K": [-627, -430, -244, -109], "600 K": [-728, -530, -333, -144], "900 K": [-758, -559, -361, -161]}}, "conductivity_over_relaxation_time_1e18_per_ohm_m_s": {"300 K": [0.015, 0.15, 1.4, 10], "600 K": [0.0093, 0.093, 0.91, 7.2], "900 K": [0.0063, 0.063, 0.62, 5.1]}, "conductivity_over_relaxation_time_by_axis_1e18_per_ohm_m_s": {"a": {"300 K": [0.015, 0.15, 1.4, 9.5], "600 K": [0.0086, 0.086, 0.83, 6.1], "900 K": [0.0054, 0.054, 0.52, 4.2]}, "b": {"300 K": [0.012, 0.12, 1.1, 8.8], "600 K": [0.0076, 0.076, 0.74, 5.9], "900 K": [0.0051, 0.051, 0.5, 4.2]}, "c": {"300 K": [0.018, 0.18, 1.7, 13], "600 K": [0.012, 0.12, 1.2, 9.7], "900 K": [0.0083, 0.083, 0.82, 7.1]}}, "fermi_level_above_the_conduction_band_bottom_eV": {"300 K": [-0.12, -0.06, 0.0, 0.09], "600 K": [-0.32, -0.2, -0.08, 0.06], "900 K": [-0.54, -0.36, -0.18, 0.01]}, "conductivity_mass_in_electron_masses": {"300 K": [1.9, 1.9, 2.0, 2.7], "600 K": [3.0, 3.0, 3.1, 3.9], "900 K": [4.5, 4.5, 4.6, 5.5]}, "seebeck_mass_in_electron_masses": {"300 K": [2.9, 2.9, 3.0, 3.3], "600 K": [2.8, 2.8, 2.8, 2.5], "900 K": [2.4, 2.4, 2.4, 2.1]}, "highest_power_factor_over_relaxation_time_1e10_W_per_m_K2_s": {"300 K": 10, "600 K": 14, "900 K": 13}, "doping_at_that_power_factor_per_cm3": {"300 K": 4e+20, "600 K": 5e+20, "900 K": 6e+20}, "seebeck_coefficient_at_that_power_factor_microvolt_per_K": {"300 K": -143, "600 K": -188, "900 K": -197}, "gap_of_these_bands_eV": 2.23}, "ground_state": {"method": "r²SCAN", "program": "dft", "energy_above_hull_meV_per_atom": 0, "magnetic_order": "none"}, "notes_on_the_results": {"notes": ["The bands have a gap of 2.23 eV, against a gap of 2.22 eV without spin–orbit coupling.", "Within 0.3 eV of their bottom, the conduction bands have minima at a point near k = (1, 0, 0.39) (2 valleys), at the zone-boundary point k = (0, 0, 0.5) (one valley, shared by 2 bands, 0.10 eV higher), at a point near k = (0.01, 0.24, 0) (2 valleys, 0.11 eV higher) and at a point near k = (0, 0.14, 0) (2 valleys, 0.20 eV higher). Here k is in the reciprocal axes of the conventional cell. Valleys with a barrier of under 15 meV between them count as one. Where two bands cross, the interpolation can make the crossing look like a valley.", "The sums count the calculated bands' states within 1.2 eV of the band edges, with BoltzTraP2's limit on the Fermi function's argument (fd._FD_XMAX) set to 60. For the second set, our script finds the mean squared velocity at each energy in bins of 0.005 meV, on up to eight randomly shifted k-meshes.", "BoltzTraP2 interpolated the bands from 437 k-points that symmetry leaves distinct, and misses further points near the edges by about 1 meV. The crystal's lattice planes lie up to 11.4 Å apart, so each k-point near a band edge was put on a line of 12 across the zone, at right angles to those planes. As a check, the sums were repeated with lines of half as many, and with a Fourier series that is smoother from one line to the next, each time with other random shifts. That changes the given tables of Seebeck coefficients and conductivities by 5% or less, with a coefficient's size taken as at least 86 μV/K and at most 500."]}, "run_times": {"this_property": ["r²SCAN+SOC single point with band energies, 3 runs (24 atoms, 24 k-points): from 34 s (bands at 27 k-points) to 2.8 min (bands at 126 k-points) on 16 vCPUs (AMD EPYC), summing to 4.0 min.", "r²SCAN+SOC single point with band energies, 2 runs (24 atoms, 24 k-points, bands at 151 k-points): 2.1 to 4.6 min each on 16 vCPUs (Intel Xeon).", "BoltzTraP2, band interpolation and Boltzmann transport, 3 runs (24 atoms, 21 bands): from 19 s to 26 s (both of those: 437 irreducible k-points) on 4 vCPUs (AMD EPYC), summing to 65 s.", "BoltzTraP2, band interpolation and search for valleys (24 atoms, 21 bands, 141 irreducible k-points): 4 s on 4 vCPUs (AMD EPYC).", "Together these used 2.9 vCPU-hours."]}}